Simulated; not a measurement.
{"formula": "Sr3TiRuO7", "space_group": "I4mm", "property": "plasma frequency and Fermi velocity", "method": {"name": "r²SCAN", "program": "The DFT code and BoltzTraP2 26.3.1", "known_error": "In our tests on 28 metals, its plasma frequencies missed the measured ones by 13% in the median and were mostly too high, most of all in the magnets Fe and FeSn, at 1.7 and 2.6 times the measured."}, "notes": ["BoltzTraP2 interpolated the bands from 918 irreducible k-points. The sums over the Fermi surface are at 300 K, without spin–orbit coupling. The plasma frequency is Drude's, unscreened. All electrons are taken to have one mean free path λ, which isn't calculated. Correlations that make electrons heavier are left out.", "These are the figures of the magnetic order that is given, and can change much with that order.", "The remaining notes are on the crystal's structure and ground state.", "Without a U, r²SCAN can turn an insulating oxide or halide with moments into a metal.", "r²SCAN can give a metal moments that are too large, or that the real one lacks, and can choose the wrong order."], "caution": "Some of these results are doubtful; see the notes after them.", "structure": {"cell": {"a": 3.906, "c": 20.438}, "sites": [["Sr", "2a", 0, 0, 0], ["Sr", "2a", 0, 0, 0.1831], ["Sr", "2a", 0, 0, 0.3695], ["Ti", "2a", 0, 0, 0.5864], ["Ru", "2a", 0, 0, 0.7816], ["O", "2a", 0, 0, 0.491], ["O", "2a", 0, 0, 0.6829], ["O", "2a", 0, 0, 0.8806], ["O", "4b", 0, 0.5, 0.0878], ["O", "4b", 0, 0.5, 0.2806]], "relaxed_in": "r²SCAN", "starting_structure": "a calculated one from the Materials Project"}, "values": {"plasma_frequency_eV": 2.04, "rms_fermi_velocity_1e5_m_per_s": 4.36, "resistivity_times_mean_free_path_1e-16_ohm_m2": 53.5, "lowest_plasma_frequency_eV": 0.09, "highest_plasma_frequency_eV": 2.5, "resistivity_times_mean_free_path_along_best_axis_1e-16_ohm_m2": 35.7, "resistivity_times_mean_free_path_along_worst_axis_1e-16_ohm_m2": null, "spin_polarisation_of_current_percent": -100}, "ground_state": {"method": "r²SCAN", "program": "dft", "energy_above_hull_meV_per_atom": 6, "magnetic_order": "ferromagnetic", "kind_of_order_is_decided_in_this_method": false}, "notes_on_the_results": {"notes": ["The plasma frequency is 2.50 eV in the ab plane and 0.09 along c, with a root mean square of 2.04.", "The resistivity times λ is 35.7 × 10⁻¹⁶ Ω m² in the ab plane and 21000 along c, with a harmonic mean of 53.5. A product of over 999 isn't given as a value, since it is only rough, and the k-mesh's noise can make it far too low.", "The mean plasma frequency is 0.09 eV for the majority spin and 2.04 eV for the minority spin, which add in squares. In these sums the two spins have 0.00 and 0.11 states per eV and atom. With one relaxation time, the current's spin polarisation is 100%, in favour of the minority spin.", "A plasma frequency under 0.2 eV may be mostly the k-mesh's noise.", "The remaining notes are on the crystal's structure and ground state.", "The magnetic order is undecided, since the lowest states are too close to rank with confidence.", "The Ru ions lie on a symmetry axis and, by a rough count from the net moment, may have their d level partly filled, and no run started from a Jahn–Teller distortion that alternates from ion to ion. So r²SCAN could have missed a gap that needs such a distortion, or an order of the orbitals or charges.", "The ground state leaves out spin–orbit coupling, which is strong on Ru, and can change or remove the moments, and with them the order and any gap."]}, "run_times": {"this_property": ["r²SCAN single point with band energies, 8 runs (12 atoms, 1,600 k-points, spin-polarised): from 32 s (bands at 65 k-points) to 61 s (bands at 459 k-points) on 16 vCPUs (AMD EPYC), summing to 6.7 min.", "BoltzTraP2, band interpolation and Boltzmann transport, 4 runs (12 atoms, 7 bands): from 4 s (65 irreducible k-points) to 9 s (918 irreducible k-points) on 4 vCPUs (AMD EPYC), summing to 21 s.", "Together these used 1.8 vCPU-hours."]}}